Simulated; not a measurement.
{"material": "amorphous SiO₂/largely crystalline HfO₂ with an oxide layer of 75% Eu and 25% Ga", "family": "dipole layers between amorphous silica and largely crystalline hafnia", "design": {"dopant": "Ga", "codopant": "Eu", "share": 75}, "added_cations_1e14_per_cm2": {"Eu": 5.44, "Ga": 1.81}, "method": "Learned potentials made this structure. NEP89 quenched the two films, and PET-MAD relaxed them, and then, with every mass set to 25 u, melted the middle of the stack at 5000 K, held it at 3200 K for 4.5 ps, cooled it to 1400 K in 9 ps and then to 100 K, and relaxed it. r²SCAN in VASP at 420 eV (PAW, Γ point, dipole correction) then relaxed it for up to 12 steps, towards 0.12 eV/Å. Atoms tagged 0 stayed where the potentials put them, and those tagged 2 moved as one body. A threshold shift is the vacuum step of a blank, which is the same stack with a layer of HfO₂, less this stack's. The learned potential is poor for open 4f shells, so it melted Y in place of Eu, and only the DFT relaxation tells the two apart. There Eu is trivalent, with its 4f electrons held in the core, so their levels are left out of the gap. Our DFT code has no PAW file of Eu, Gd or Yb with 4f in the core, so VASP calculated these cells. The undoped ones are our DFT code's.", "check_against_measurements": "This method missed its check: for six elements, differences between mean shifts were 0.32 V off, where 0.25 was allowed and predicting no change gives 0.44. That supports a large change's direction, and not its size. The other quantities are unchecked. No measured shift was compared for Eu. No measured shift was compared for Ga.", "limits": "There is no silicon channel, gate metal or fixed charge, and the layer was put at the interface by hand. The potentials have no explicit long-range electrostatics. PET-MAD's energies favour large dipoles more than r²SCAN's do, so it probably exaggerates differences between layers. The slab's free faces can set its gap. The melt's height is fixed by an assumed volume for each oxide, which the added thickness mostly repeats.", "note": "This is one small glass. Its step scatters from glass to glass by 0.6 to 1.2 V, depending on the layer, so only the mean of many is a prediction. A state's shares are of its weight inside VASP's PAW spheres, and another division would give other shares.", "zero_of_the_shifts": "The blank only adds HfO₂ to HfO₂, which should shift nothing, yet its vacuum step lies 0.26 ± 0.05 V from that of the stack with no layer, for an unknown cause. So the zero of these shifts is unsure by about that much, and those from the blank were mostly more negative than the measured ones.", "threshold_shift_of_all_cells_V": {"mean": -0.338, "standard_error": 0.074, "cells": 128, "mean_from_the_stack_with_no_layer": -0.073}, "r2SCAN": {"vacuum_step_hafnia_less_silica_eV": -1.135, "slab_gap_eV": 4.119, "highest_filled_state_shares": {"O": 0.87, "Si": 0.0, "Hf": 0.08, "Eu": 0.04, "Ga": 0.0}, "lowest_empty_state_shares": {"O": 0.14, "Si": 0.0, "Hf": 0.86, "Eu": 0.0, "Ga": 0.0}, "threshold_shift_V": -0.293, "largest_force_left_eV_per_angstrom": 0.162, "dopants": {"Eu": {"effective_coordination_number": 5.58, "oxygen_bond_angstrom": 2.334, "share_of_its_oxygens_on_Si": 0.43, "share_of_its_oxygens_on_Hf": 0.5}, "Ga": {"effective_coordination_number": 3.92, "oxygen_bond_angstrom": 1.871, "share_of_its_oxygens_on_Si": 0.14, "share_of_its_oxygens_on_Hf": 0.57}}, "Si_O_Si_bridges": 44, "oxygens_on_one_Si": 9, "O_O_bonds": 0}, "structure_from_the_learned_potentials": {"cell_angstrom": [10.5, 10.5, 29.0], "elements": "O Si Si Si O O O Si O O O Si Si O Si O Si Si Si O Si O O Si O O O Si Si O O O O O Si O O Si O O Si O O O O Si O O Si O O O O Si O Si O O O Si Si O O Si O O O O O O O O O O O O O O O Hf O O O Hf O O O Hf O O Hf O Hf O O O O Hf O O O Hf O O Hf O O Hf Hf Hf O O O Hf O Hf O O O O O Hf Hf Hf Hf O O O Hf Hf O O Hf O O O Hf Hf Hf O Hf O O O O O O O O Eu O Eu O O Eu O Eu Ga Eu O Ga O O Eu", "tags": "00111100000110111001000110100110001110100111110011010100111110001101111012212111111212121221211121122221122121122121221212122111122212221121222111111111111111111111", "positions_angstrom": [[3.377, 3.662, 5.831], [4.443, 4.417, 6.815], [6.905, 6.281, 9.026], [4.038, 2.141, 11.3], [8.428, 9.11, 11.334], [2.038, 7.218, 12.318], [4.053, 10.207, 8.28], [3.452, 9.07, 7.277], [10.32, 10.194, 5.644], [0.429, 7.787, 6.928], [9.6, 4.135, 7.142], [4.429, 9.913, 12.454], [4.959, 10.415, 9.617], [0.727, 4.237, 5.187], [3.306, 7.321, 13.658], [4.586, 1.442, 9.964], [1.867, 6.306, 10.969], [1.226, 7.245, 8.276], [0.24, 4.218, 8.261], [4.999, 7.43, 14.437], [5.361, 7.169, 6.759], [0.87, 9.965, 8.099], [9.397, 2.346, 5.154], [7.814, 0.008, 10.635], [0.931, 1.334, 9.757], [4.699, 8.564, 6.372], [8.177, 2.739, 14.277], [9.644, 3.925, 5.555], [10.428, 0.563, 8.774], [5.132, 1.028, 15.926], [9.09, 0.243, 9.608], [4.219, 6.012, 6.692], [7.773, 5.666, 7.787], [6.551, 6.678, 5.767], [10.154, 4.036, 11.265], [4.567, 3.652, 11.115], [10.01, 3.846, 9.646], [0.819, 9.331, 6.599], [4.84, 4.913, 16.189], [2.749, 7.837, 8.114], [1.814, 3.294, 6.034], [7.909, 6.855, 10.14], [2.479, 2.301, 11.521], [4.432, 1.076, 12.538], [3.753, 5.782, 13.259], [6.288, 8.208, 13.826], [6.019, 4.172, 6.422], [0.948, 5.666, 8.372], [1.076, 1.528, 11.36], [8.803, 4.385, 12.078], [9.992, 1.498, 7.521], [7.385, 1.0, 11.792], [1.41, 1.772, 5.623], [4.396, 4.66, 9.837], [2.364, 9.515, 6.148], [7.235, 5.285, 6.277], [5.807, 9.72, 13.338], [3.206, 5.724, 10.236], [1.084, 7.46, 9.974], [8.524, 4.212, 13.704], [8.009, 7.54, 11.612], [4.112, 3.984, 8.339], [5.928, 7.349, 8.287], [10.37, 1.303, 5.94], [9.818, 4.708, 14.58], [0.851, 5.124, 11.382], [1.483, 3.366, 7.632], [6.564, 10.193, 9.574], [4.425, 9.513, 10.885], [0.023, 2.611, 11.919], [5.883, 5.283, 9.762], [8.346, 4.826, 5.161], [1.402, 1.419, 15.307], [3.416, 5.352, 22.029], [10.414, 0.101, 22.026], [8.706, 1.449, 20.103], [6.914, 7.879, 21.839], [5.072, 6.647, 20.173], [5.193, 1.897, 19.994], [3.502, 8.015, 19.667], [10.098, 9.624, 18.863], [8.762, 4.037, 20.043], [3.188, 1.52, 18.053], [10.415, 3.878, 23.414], [3.085, 6.785, 17.876], [8.663, 2.584, 23.786], [10.149, 4.101, 17.934], [1.665, 1.214, 22.308], [4.965, 3.144, 14.127], [5.164, 7.836, 23.794], [3.416, 3.876, 23.411], [1.274, 9.452, 16.767], [5.166, 1.213, 22.308], [1.544, 3.944, 19.78], [5.054, 9.329, 19.954], [0.133, 1.576, 18.1], [3.413, 2.625, 21.825], [8.762, 0.452, 18.064], [3.526, 9.333, 17.871], [1.669, 5.024, 23.845], [3.415, 0.098, 22.023], [8.665, 6.47, 22.326], [1.664, 2.584, 23.779], [6.741, 4.62, 18.667], [1.707, 5.153, 18.163], [8.665, 10.28, 23.842], [10.416, 5.354, 22.033], [6.644, 8.153, 19.638], [10.414, 9.133, 23.421], [1.628, 0.093, 18.451], [3.736, 4.367, 18.747], [5.165, 2.583, 23.78], [10.407, 2.629, 21.827], [8.767, 5.536, 18.424], [5.165, 5.023, 23.844], [0.132, 7.918, 19.745], [10.406, 7.88, 21.84], [8.662, 7.837, 23.801], [1.647, 1.417, 20.2], [6.914, 2.627, 21.826], [9.281, 0.598, 16.132], [8.664, 1.217, 22.311], [7.096, 2.871, 19.698], [5.167, 6.465, 22.322], [6.916, 3.876, 23.414], [0.156, 6.597, 18.219], [1.832, 9.191, 19.868], [1.775, 6.692, 20.221], [3.279, 2.703, 19.722], [3.415, 9.132, 23.418], [6.917, 5.352, 22.031], [1.666, 10.279, 23.839], [10.369, 2.829, 19.704], [5.164, 10.279, 23.84], [1.662, 7.837, 23.793], [8.667, 5.025, 23.846], [5.296, 5.077, 14.295], [5.146, 5.64, 17.986], [6.915, 9.131, 23.42], [10.434, 8.884, 14.374], [1.665, 6.466, 22.322], [6.916, 0.099, 22.026], [3.413, 7.877, 21.837], [8.62, 7.052, 19.947], [3.375, 8.986, 13.215], [0.964, 0.158, 12.126], [7.293, 5.259, 14.008], [7.281, 9.676, 18.488], [2.451, 7.368, 15.052], [0.291, 8.697, 12.286], [7.196, 1.813, 18.023], [6.441, 1.442, 13.966], [8.314, 6.142, 16.708], [5.979, 7.414, 17.946], [3.442, 2.431, 15.777], [1.888, 3.971, 16.57], [9.148, 6.972, 14.901], [2.696, 8.223, 16.605], [10.402, 2.94, 15.96], [9.232, 7.079, 12.545], [0.342, 10.34, 15.386], [7.53, 8.35, 14.766], [6.58, 7.467, 12.372], [5.3, 0.337, 18.009]]}, "structure_after_r2SCAN": {"cell_angstrom": [10.5, 10.5, 29.0], "elements": "O Si Si Si O O O Si O O O Si Si O Si O Si Si Si O Si O O Si O O O Si Si O O O O O Si O O Si O O Si O O O O Si O O Si O O O O Si O Si O O O Si Si O O Si O O O O O O O O O O O O O O O Hf O O O Hf O O O Hf O O Hf O Hf O O O O Hf O O O Hf O O Hf O O Hf Hf Hf O O O Hf O Hf O O O O O Hf Hf Hf Hf O O O Hf Hf O O Hf O O O Hf Hf Hf O Hf O O O O O O O O Eu O Eu O O Eu O Eu Ga Eu O Ga O O Eu", "tags": "00111100000110111001000110100110001110100111110011010100111110001101111012212111111212121221211121122221122121122121221212122111122212221121222111111111111111111111", "positions_angstrom": [[3.377, 3.662, 5.831], [4.443, 4.417, 6.815], [6.922, 6.296, 9.014], [4.081, 2.191, 11.265], [8.372, 9.144, 11.306], [2.085, 7.26, 12.218], [4.053, 10.207, 8.28], [3.452, 9.07, 7.277], [10.32, 10.194, 5.644], [0.429, 7.787, 6.928], [9.6, 4.135, 7.142], [4.419, 9.969, 12.429], [4.952, 10.427, 9.601], [0.727, 4.237, 5.187], [3.33, 7.335, 13.508], [4.644, 1.464, 9.948], [1.906, 6.305, 10.914], [1.226, 7.245, 8.276], [0.24, 4.218, 8.261], [5.039, 7.495, 14.384], [5.361, 7.169, 6.759], [0.87, 9.965, 8.099], [9.397, 2.346, 5.154], [7.8, -0.0, 10.536], [0.886, 1.288, 9.821], [4.699, 8.564, 6.372], [8.425, 2.897, 14.211], [9.644, 3.925, 5.555], [10.428, 0.563, 8.774], [5.351, 1.067, 15.599], [9.085, 0.147, 9.527], [4.219, 6.012, 6.692], [7.773, 5.666, 7.787], [6.551, 6.678, 5.767], [10.188, 4.06, 11.225], [4.642, 3.684, 11.079], [10.027, 3.804, 9.63], [0.819, 9.331, 6.599], [5.04, 4.919, 15.903], [2.749, 7.837, 8.114], [1.814, 3.294, 6.034], [7.945, 6.896, 10.086], [2.515, 2.437, 11.37], [4.374, 1.12, 12.511], [3.904, 5.878, 13.004], [6.324, 8.271, 13.755], [6.019, 4.172, 6.422], [0.948, 5.666, 8.372], [1.144, 1.599, 11.393], [8.813, 4.445, 11.953], [9.992, 1.498, 7.521], [7.434, 1.083, 11.627], [1.41, 1.772, 5.623], [4.427, 4.679, 9.813], [2.364, 9.515, 6.148], [7.235, 5.285, 6.277], [5.846, 9.756, 13.201], [3.227, 5.74, 10.163], [1.077, 7.472, 9.947], [8.66, 4.374, 13.597], [8.022, 7.558, 11.566], [4.112, 3.984, 8.339], [5.928, 7.349, 8.287], [10.37, 1.303, 5.94], [10.004, 4.907, 14.344], [0.89, 5.137, 11.327], [1.483, 3.366, 7.632], [6.545, 10.153, 9.516], [4.387, 9.548, 10.862], [0.074, 2.669, 11.947], [5.911, 5.3, 9.752], [8.346, 4.826, 5.161], [1.63, 1.558, 14.905], [3.675, 5.406, 21.629], [10.674, 0.155, 21.626], [8.973, 1.485, 19.724], [7.174, 7.933, 21.439], [5.328, 6.682, 19.805], [5.452, 1.947, 19.606], [3.772, 8.071, 19.305], [10.386, 9.66, 18.439], [9.004, 4.06, 19.709], [3.41, 1.584, 17.698], [10.675, 3.932, 23.014], [3.346, 6.832, 17.56], [8.923, 2.638, 23.386], [10.406, 4.175, 17.64], [1.924, 1.268, 21.908], [5.24, 3.247, 13.803], [5.424, 7.89, 23.394], [3.675, 3.93, 23.011], [1.593, 9.631, 16.352], [5.426, 1.268, 21.908], [1.804, 3.975, 19.413], [5.33, 9.359, 19.633], [0.379, 1.627, 17.74], [3.673, 2.679, 21.425], [9.037, 0.503, 17.696], [3.744, 9.382, 17.569], [1.928, 5.078, 23.445], [3.674, 0.152, 21.623], [8.925, 6.524, 21.926], [1.924, 2.638, 23.379], [6.962, 4.667, 18.398], [1.954, 5.232, 17.841], [8.925, 10.335, 23.442], [10.675, 5.408, 21.633], [6.898, 8.203, 19.271], [10.674, 9.188, 23.021], [1.873, 0.152, 18.111], [3.993, 4.437, 18.409], [5.425, 2.637, 23.38], [10.667, 2.683, 21.427], [9.015, 5.556, 18.169], [5.425, 5.077, 23.444], [0.394, 7.98, 19.362], [10.666, 7.935, 21.44], [8.922, 7.892, 23.401], [1.902, 1.466, 19.824], [7.173, 2.681, 21.426], [9.513, 0.67, 15.765], [8.924, 1.271, 21.911], [7.346, 2.902, 19.323], [5.427, 6.52, 21.922], [7.176, 3.93, 23.014], [0.379, 6.678, 17.818], [2.081, 9.221, 19.503], [2.01, 6.727, 19.827], [3.527, 2.769, 19.339], [3.675, 9.186, 23.018], [7.177, 5.406, 21.631], [1.926, 10.333, 23.439], [10.627, 2.874, 19.336], [5.424, 10.333, 23.44], [1.922, 7.892, 23.393], [8.926, 5.079, 23.446], [5.457, 5.171, 14.029], [5.409, 5.701, 17.669], [7.175, 9.186, 23.02], [10.573, 8.961, 14.131], [1.925, 6.521, 21.922], [7.176, 0.153, 21.626], [3.672, 7.931, 21.437], [8.88, 7.098, 19.609], [3.386, 9.024, 13.197], [1.151, 0.276, 12.242], [7.432, 5.394, 13.906], [7.595, 9.706, 18.172], [2.465, 7.261, 14.884], [0.337, 8.794, 12.014], [7.502, 1.878, 17.638], [6.702, 1.505, 13.814], [8.349, 6.176, 16.539], [6.1, 7.542, 17.608], [3.639, 2.532, 15.437], [2.117, 4.084, 16.261], [9.338, 7.122, 14.813], [2.902, 8.266, 16.309], [10.561, 3.016, 15.627], [9.291, 7.127, 12.435], [0.608, 10.478, 14.983], [7.595, 8.459, 14.647], [6.594, 7.455, 12.325], [5.561, 0.353, 17.675]]}, "run_times": ["melt and quench of 2 cells with the learned potential PET-MAD, 64 runs (164 atoms): 2,820 to 4,438 s each on 4 vCPUs (AMD EPYC, Intel Xeon).", "r²SCAN relaxation in VASP, 128 runs (164 atoms): 998 to 4,667 s each on 16 vCPUs (AMD EPYC, Intel Xeon).", "HSE06 single point in VASP, 4 runs (164 atoms): 1,735 to 1,908 s each on 16 vCPUs (AMD EPYC, Intel Xeon)."]}